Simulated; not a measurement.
{"formula": "Cd(OH)Cl", "space_group": "P6_3mc", "property": "band gap", "method": {"name": "HSE06, without phonons or spin–orbit coupling, but for the values that name the coupling", "program": "dft"}, "values": {"band_gap_eV": 4.06, "gap_type": "direct", "valence_top_at": "Γ", "conduction_bottom_at": "Γ", "least_direct_gap_eV": 4.06, "band_gap_with_spin_orbit_eV": 4.06}, "structure": {"cell": {"a": 3.674, "c": 10.079}, "sites": [["Cd", "2b", "1/3", "2/3", 0], ["O", "2a", 0, 0, 0.0773], ["H", "2a", 0, 0, 0.1735], ["Cl", "2b", "1/3", "2/3", 0.3311]], "relaxed_in": "r²SCAN+rVV10", "starting_structure": "a measured one from the Crystallography Open Database"}, "ground_state": {"method": "r²SCAN+rVV10", "program": "dft", "energy_above_hull_meV_per_atom": 0, "band_gap_eV": 3.09, "magnetic_order": "none"}, "notes_on_the_results": {"notes": ["Spin–orbit coupling doesn't change the gap in r²SCAN on this structure, and so is taken not to change HSE06's."], "on_the_method": {"known_error": "In our tests on crystals other than halides to which it gave 4 to 6 eV, HSE06 missed 14 measured band gaps by 0.4 eV on average, nearly always too narrow, and 28 edges of absorption by as much, either way."}}, "run_times": {"this_property": ["HSE06 single point with band energies (8 atoms, 50 k-points, bands at 5 k-points): 10 s on 16 vCPUs (AMD EPYC).", "r²SCAN single point, 2 runs (8 atoms): 6 s (108 k-points) and 10 s (400 k-points) on 4 vCPUs (AMD EPYC).", "r²SCAN single point with band energies, 2 runs (8 atoms, 108 k-points): 5 s (bands at 3 k-points) and 9 s (bands at 63 k-points) on 4 vCPUs (AMD EPYC).", "r²SCAN+SOC single point with band energies (8 atoms, 108 k-points, with a search for the band edges over many further k-points): 9 s on 16 vCPUs (AMD EPYC).", "Together these used 7.1 vCPU-minutes.", "Of these, the runs added for a study of the band edges with spin–orbit coupling (methods run: r²SCAN, r²SCAN+SOC) used 4.4 vCPU-minutes.", "A calculation may also rest on runs that weren't added for it."]}}